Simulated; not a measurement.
{"formula": "Lu6WO12", "space_group": "R-3", "property": "vacancy", "of": {"defect": "O vacancy", "site": ["O", "18f", 0.0338, 0.1836, 0.8852], "charge": 0}, "method": {"name": "r²SCAN supercell, relaxed in a fixed cell", "program": "dft", "known_error": "In 25 pure metals the vacancy's energy was 0.3 eV from the measured one on average and up to 1.1 eV off, and O's in twelve oxides 0.8 eV and up to 1.9; no alloy or metallic compound was checked, and of magnetic compounds only two oxides, whose O vacancies were 0.3 and 0.9 eV too high."}, "notes": ["It is in a supercell of 114 atoms that repeats every 11.5 Å.", "In the compound the chemical potential of O is at most its element's, and wherever it is lower, the vacancy costs less by as much.", "Only the neutral defect was calculated, though in a crystal with a gap a charged one may cost less.", "An element's sites are numbered in the order in which the structure lists them.", "The values leave out spin–orbit coupling.", "The remaining notes are on the crystal's structure and ground state.", "In a wide-gap oxide of Ti, V, Nb, Ta, Mo or W, the gap in r²SCAN is typically 0 to 15% below the measured edge of absorption, by our tests.", "With spin–orbit coupling a gap in r²SCAN is usually too narrow, so it needn't be nearer the real one than the gap without."], "values": {"formation_energy_with_its_atom_put_in_its_element_eV": 6.09, "the_same_with_no_atom_moved_eV": 6.64, "element_as": "O₂ molecules", "change_of_net_moment_muB": 0.0}, "structure": {"cell": {"a": 9.601, "c": 9.118}, "sites": [["Lu", "18f", 0.0395, 0.2535, 0.6422], ["W", "3a", 0, 0, 0], ["O", "18f", 0.0301, 0.2209, 0.3981], ["O", "18f", 0.0338, 0.1836, 0.8852]], "relaxed_in": "r²SCAN", "starting_structure": "a calculated one from the Alexandria database"}, "ground_state": {"method": "r²SCAN", "program": "dft", "energy_above_hull_meV_per_atom": 0, "magnetic_order": "none"}, "notes_on_the_results": {"notes": ["Of the sites that DFT relaxed, the cheapest is O2.", "Relaxing moves the nearest atoms: 1 W by 0.14 Å outwards; 1 Lu by 0.06 Å outwards.", "The crystal's gap in r²SCAN is 3.05 eV, and the vacancy leaves 2.0 electrons in it, about 2.3 eV above the valence band.", "A learned potential (PET-OMat) gave DFT its first guesses, and found no other low minimum by pushing the atoms around this vacancy. Also relaxed: O1, 0.09 eV higher (its largest move is Lu's 0.39 Å, its shortest new contact is Lu–O at 2.24 Å and its highest filled level lies about 2.5 eV above the valence band)."]}, "run_times": {"this_property": ["The learned potential PET-OMat, relaxations of a supercell with a vacancy (113 atoms, 2 defect positions): 92 s on 16 vCPUs (AMD EPYC).", "r²SCAN relaxation in a fixed cell, 7 runs (4 k-points): from 79 s (113 atoms, 9 steps) to 15 min (113 atoms, spin-polarised, 14 steps) on 16 vCPUs, summing to 39 min.", "r²SCAN single point, 16 runs (113 atoms, spin-polarised): from 46 s (4 k-points) to 9.8 min (12 k-points) on 16 vCPUs, summing to 45 min.", "r²SCAN single point, 2 runs (19 atoms): 17 s (24 k-points) and 37 s (72 k-points) on 4 vCPUs (Intel Xeon).", "Together these used 23 vCPU-hours.", "Its runs, timed or not, include those on the perfect crystal, but not any shared ones behind its element's energy."]}}